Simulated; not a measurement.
{"formula": "SrPt2P", "space_group": "P6_222", "property": "electric field gradients and quadrupole couplings", "method": {"name": "r²SCAN", "program": "dft", "known_error": "In our tests on 74 crystals, 83 quadrupole couplings of various elements lay typically 10% from the measured ones, and within 25% four times in five, though small ones can be far off."}, "notes": ["The gradients are for atoms at rest. Vzz is the tensor's principal value of largest size. A coupling is the size of eQVzz/h, for the isotope's tabulated quadrupole moment Q (Stone, IAEA, INDC(NDS)-0833, 2021).", "Spin–orbit coupling is left out, which can move the gradients at and beside Pt. In our tests it moved some heavy elements' by next to nothing, and Bi's in Bi₂Se₃ by over half."], "caution": "Some of these results are doubtful; see the notes after them.", "values": {"sites": {"Sr": {"Vzz_1e21_V_per_m2": -6.93, "asymmetry": 0.97, "Vzz_axis": "at right angles to c", "isotope": "87Sr", "quadrupole_coupling_size_MHz": 51.1, "highest_NQR_line_MHz": 7.83}, "Pt": {"Vzz_1e21_V_per_m2": null}, "P": {"Vzz_1e21_V_per_m2": 1.63, "asymmetry": 0.55}}}, "structure": {"cell": {"a": 6.071, "c": 7.462}, "sites": [["Sr", "3c", 0.5, 0, 0], ["Pt", "6i", 0.1341, 0.2682, 0], ["P", "3d", 0.5, 0, 0.5]], "relaxed_in": "r²SCAN", "starting_structure": "a calculated one, made by putting other elements into a structure from the Materials Project or the Crystallography Open Database and relaxing it with the learned potential PET-OMat"}, "ground_state": {"method": "r²SCAN", "program": "dft", "energy_above_hull_meV_per_atom": 4, "magnetic_order": "none"}, "notes_on_the_results": {"notes": ["In 10²¹ V/m², Vzz comes out as +23.8 (asymmetry 0.18) at Pt. That isn't given as a value, since it's what is left of large parts that cancel, on which our codes have disagreed.", "At P, a coarser mesh of k-points may change the gradient by up to a quarter, or by 0.04 × 10²¹ V/m² where it is small.", "Where the asymmetry is near 1, Vzz's sign and axis say little."]}, "run_times": {"this_property": ["r²SCAN single point with electric field gradients (12 atoms, 1,089 k-points): 16 s on 16 vCPUs (AMD EPYC).", "r²SCAN single point with electric field gradients (12 atoms, 448 k-points): 28 s on 4 vCPUs (AMD EPYC).", "Together these used 6.1 vCPU-minutes."]}}